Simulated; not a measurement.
{"formula": "La8CoPdPt2", "space_group": "P2/m", "property": "electric field gradients and quadrupole couplings", "method": {"name": "r²SCAN", "program": "our DFT code", "known_error": "These runs use our DFT code's usual PAW data, as the ground state did."}, "notes": ["The gradients are for atoms at rest. Vzz is the tensor's principal value of largest size. A coupling is the size of eQVzz/h, for the isotope's tabulated quadrupole moment Q (Stone, IAEA, INDC(NDS)-0833, 2021). A site's number counts its element's sites in the structure's order.", "Spin–orbit coupling is left out, which can move the gradients at and beside Pt. In our tests it moved some heavy elements' by next to nothing, and Bi's in Bi₂Se₃ by over half.", "We haven't compared a gradient at Pt with measurement, so the known error doesn't cover it.", "The gradients are those of the magnetic state, whose order, uneven filling of the orbitals or slight distortion can give a site a gradient or an asymmetry that the structure's symmetry forbids. Where it makes a site's atoms differ, the largest is given. An NQR line leaves out the hyperfine field of that order, which would split it.", "The remaining notes are on the crystal's structure and ground state.", "r²SCAN puts the magnetic metals Cr, Fe and Co too low in energy beside many of their compounds, so one that has been made can seem unstable, most of all where that element is among its competing phases."], "caution": "Some of these results are doubtful; see the notes after them.", "values": {"sites": {"La1": {"Vzz_1e21_V_per_m2": 10.5, "asymmetry": 0.08, "isotope": "139La", "quadrupole_coupling_size_MHz": 52.4, "highest_NQR_line_MHz": 11.2}, "La2": {"Vzz_1e21_V_per_m2": 9.89, "asymmetry": 0.48, "isotope": "139La", "quadrupole_coupling_size_MHz": 49.3, "highest_NQR_line_MHz": 10.3}, "La3": {"Vzz_1e21_V_per_m2": 6.75, "asymmetry": 0.58, "isotope": "139La", "quadrupole_coupling_size_MHz": 33.6, "highest_NQR_line_MHz": 6.95}, "Co": {"Vzz_1e21_V_per_m2": -5.99, "asymmetry": 0.91, "isotope": "59Co", "quadrupole_coupling_size_MHz": 60.9, "highest_NQR_line_MHz": 11.9}, "Pd": {"Vzz_1e21_V_per_m2": -10.8, "asymmetry": 0.85, "isotope": "105Pd", "quadrupole_coupling_size_MHz": 172, "highest_NQR_line_MHz": 46.7}, "Pt": {"Vzz_1e21_V_per_m2": -30.9, "asymmetry": 0.8, "Vzz_axis": "at 84° to its shortest bond (to La)"}}}, "structure": {"cell": {"a": 6.245, "b": 8.875, "c": 6.97, "beta": 89.65}, "sites": [["La", "2m", 0.3801, 0, 0.7487], ["La", "2n", 0.4009, 0.5, 0.7486], ["La", "4o", 0.109, 0.232, 0.2354], ["Co", "1a", 0, 0, 0], ["Pd", "1b", 0, 0.5, 0], ["Pt", "2l", 0.5, 0.2504, 0.5]], "relaxed_in": "r²SCAN", "starting_structure": "a calculated one from the Alexandria database"}, "ground_state": {"method": "r²SCAN", "program": "our DFT code", "energy_above_hull_meV_per_atom": 102, "magnetic_order": "ferromagnetic", "kind_of_order_is_decided_in_this_method": false}, "notes_on_the_results": {"notes": ["By Löwdin's projections in our DFT code, Pt's d orbitals hold 8.91 electrons, and dxy + dx²−y² − (dxz + dyz)/2 − dz² is −0.03, with z along the axis of Vzz. These counts move charge from anions to cations, so they compare only between sites with like neighbours, and to about 0.03 electron. A positive imbalance makes Vzz more positive, but uneven p orbitals, which aren't counted, often outweigh it.", "The gradient at Pd and Pt is what is left of large parts that cancel. In our repeats of gradients over 0.3 × 10²¹ V/m² that passed our other checks, our DFT code's and VASP's sizes differed by over a quarter at 3 of 36 sites of Pd.", "At La1, La2, La3, Co and Pd, a coarser mesh of k-points may change the gradient by up to a quarter, or by 0.04 × 10²¹ V/m² where it is small.", "Where the asymmetry is near 1, Vzz's sign and axis say little.", "The remaining notes are on the crystal's structure and ground state.", "The magnetic order is undecided, since a rougher run with opposed spins, which are slight within the atomic spheres, ended near or below parallel spins and wasn't followed up. DFT often gives a metal weak moments that the real one lacks, so this one's may not be real."]}, "run_times": {"this_property": ["Our DFT code, r²SCAN single point with electric field gradients (12 atoms, 490 k-points, spin-polarised): 7.3 min on 16 vCPUs (Intel Xeon).", "Our DFT code, r²SCAN single point with electric field gradients on a coarser k-mesh as a check (12 atoms, 224 k-points, spin-polarised): 4.5 min on 16 vCPUs (Intel Xeon).", "Our DFT code, r²SCAN single point (12 atoms, 224 k-points, spin-polarised): 72 s on 16 vCPUs (AMD EPYC).", "Together these used 3.5 vCPU-hours."]}}